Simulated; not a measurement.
{"formula": "Cu3Bi", "space_group": "P-3m1", "property": "relaxed structure and formation energy", "method": {"name": "r²SCAN+rVV10", "program": "our DFT code", "known_error": "On layered crystals in our tests, it missed measured formation enthalpies by 0.08 eV per atom and volumes by 1.9% on average. Its competing phases and elements may have used any of our builds. Put on one zero, their energies agreed within 0.13 meV per atom in nine of ten, but about one magnetic run in fifty ended in another state."}, "notes": ["A learned potential took the relaxation's first steps, and DFT finished it. No distortion of lower symmetry was looked for, except any that an order of spins or orbitals brings, so the crystal may be unstable against one.", "The values with spin–orbit coupling rest on a further run, with no atom moved. All the others leave it out. In our tests on six compounds, our DFT code and VASP differed by 0.01 eV per atom on average in the coupling's effect on the formation energy.", "The hull is built from a list of measured and predicted phases of these elements, in the same method. Most of those were relaxed by a learned potential and then loosely by DFT, which in a few left the potential's cell as it was.", "In our tests the cohesive energies of 22 transition metals missed by 0.4 eV per atom on average, and a compound carries its elements' errors in proportion.", "Without spin–orbit coupling, which lowers free atoms of Tl, Pb, Bi and Po, the cohesive energy is too high.", "The states at the Fermi level are averaged over about 0.1 eV.", "A label such as Cu1 counts that element's sites, in the structure's order.", "The formation energy is relative to fcc Cu and rhombohedral Bi.", "Our list of phases has no other structure of this formula, so none was compared."], "values": {"formation_energy_eV_per_atom": 0.113, "energy_above_hull_meV_per_atom": 113, "cohesive_energy_eV_per_atom": 3.62, "band_gap_eV": 0.0, "states_at_fermi_level_per_eV_per_atom": 0.4, "unenhanced_sommerfeld_coefficient_mJ_per_K2_per_mol_of_atoms": 0.94, "density_g_per_cm3": 9.86, "volume_Å3_per_atom": 16.82, "magnetic_order": "none", "formation_energy_with_spin_orbit_eV_per_atom": 0.125, "band_gap_with_spin_orbit_eV": 0.0, "states_at_fermi_level_with_spin_orbit_per_eV_per_atom": 0.4, "dimensions_of_bonding": 2, "is_polar": false, "nearest_neighbours_Å": {"Cu–Cu": 2.41, "Cu–Bi": 2.71}, "neighbours": {"Cu1": "10 Cu (3 at 2.44, 4 at 2.46 and 3 at 2.90 Å) and 3 Bi at 3.12 Å", "Cu2": "13 Cu at 2.41 to 2.90 Å and 1 Bi at 2.80 Å", "Cu3": "7 Cu (1 at 2.41, 3 at 2.44 and 3 at 2.75 Å) and 3 Bi at 2.71 Å", "Bi": "7 Cu (3 at 2.71, 1 at 2.80 and 3 at 3.12 Å)"}, "shortest_distances_of_other_pairs_Å": {"Bi–Bi": 3.71}, "lowest_mixture_of_other_formulas": [{"formula": "Cu", "share_of_atoms": 0.75}, {"formula": "Bi", "share_of_atoms": 0.25}], "energy_above_that_mixture_meV_per_atom": 113}, "structure": {"cell": {"a": 4.053, "c": 9.457}, "sites": [["Cu", "2c", 0, 0, 0.1303], ["Cu", "2d", "1/3", "2/3", 0.0515], ["Cu", "2d", "1/3", "2/3", 0.7962], ["Bi", "2d", "1/3", "2/3", 0.3479]], "relaxed_in": "r²SCAN+rVV10", "before_relaxation": {"source": "a guess, made by putting other elements into another crystal's structure, and relaxing or resizing it with learned potentials", "space_group": "P-3m1", "cell": {"a": 4.062, "c": 9.707}, "sites": [["Cu", "2c", 0, 0, 0.1278], ["Cu", "2d", "1/3", "2/3", 0.0509], ["Cu", "2d", "1/3", "2/3", 0.8004], ["Bi", "2d", "1/3", "2/3", 0.3412]]}}, "notes_on_the_results": {"notes": ["The strongest bonds, judged by their lengths, form layers, and the shortest contact between those is Bi–Bi at 3.71 Å.", "The relaxed crystal is itself among the listed phases, one built by analogy with a form of Cu₃P.", "No lower state came from starting with parallel or opposed spins."]}, "run_times": {"relaxation_and_ground_state": ["The learned potential PET-MAD, first guess at the structure, which DFT may not use (8 atoms): 10 s on 4 vCPUs (AMD EPYC).", "Our DFT code, r²SCAN+rVV10 single point, 8 runs (8 atoms): from 10 s (400 k-points, light settings) to 21 s (243 k-points, spin-polarised, light settings) on 4 vCPUs (Intel Xeon), summing to 2.0 min.", "Our DFT code, r²SCAN+rVV10 single point, 4 runs (16 atoms, spin-polarised, light settings): from 12 s (150 k-points) to 94 s (200 k-points) on 16 vCPUs (Intel Xeon), summing to 2.5 min.", "Our DFT code, r²SCAN+rVV10 relaxation, 2 runs (8 atoms, 7 steps): 7 s (324 k-points) and 29 s (882 k-points) on 16 vCPUs.", "Our DFT code, r²SCAN+rVV10 single point with band energies (8 atoms, 450 k-points, bands at 206 k-points): 11 s on 16 vCPUs (Intel Xeon).", "Our DFT code, r²SCAN+rVV10 single point with density of states (8 atoms, 144 k-points, 1,152-point k-mesh for the density of states): 16 s on 16 vCPUs (Intel Xeon).", "Our DFT code, r²SCAN+rVV10+SOC single point with density of states (8 atoms, 144 k-points, 1,152-point k-mesh for the density of states): 27 s on 16 vCPUs (Intel Xeon).", "Together these used 72 vCPU-minutes."]}}